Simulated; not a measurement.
{"material": "amorphous SiO₂/largely crystalline HfO₂ with an oxide layer of 50% Nb and 50% Zr", "family": "dipole layers between amorphous silica and largely crystalline hafnia", "design": {"dopant": "Nb", "codopant": "Zr", "share": 50}, "added_cations_1e14_per_cm2": {"Nb": 3.63, "Zr": 3.63}, "method": "Learned potentials made this structure. NEP89 quenched the two films, and PET-MAD relaxed them, and then, with every mass set to 25 u, melted the middle of the stack at 5000 K, held it at 3200 K for 4.5 ps, cooled it to 1400 K in 9 ps and then to 100 K, and relaxed it. r²SCAN at 500 eV (PAW, Γ point, dipole correction) then relaxed it for up to 12 steps, towards 0.12 eV/Å. Atoms tagged 0 stayed where the potentials put them, and those tagged 2 moved as one body. The undoped stacks' and crystalline oxides' values were calculated beforehand in the DFT code, with the same PAW files. A threshold shift is the vacuum step of a blank, which is the same stack with a layer of HfO₂, less this stack's.", "check_against_measurements": "This method missed its check: for six elements, differences between mean shifts were 0.32 V off, where 0.25 was allowed and predicting no change gives 0.44. That supports a large change's direction, and not its size. The other quantities are unchecked. No measured shift was compared for Nb. No measured shift was compared for Zr.", "limits": "There is no silicon channel, gate metal or fixed charge, and the layer was put at the interface by hand. The potentials have no explicit long-range electrostatics. PET-MAD's energies favour large dipoles more than r²SCAN's do, so it probably exaggerates differences between layers. The slab's free faces can set its gap. The melt's height is fixed by an assumed volume for each oxide, which the added thickness mostly repeats.", "note": "This is one small glass. Its step scatters from glass to glass by 0.6 to 1.2 V, depending on the layer, so only the mean of many is a prediction. A state's shares are as the DFT code divides it among the atoms, and another division would give other shares.", "zero_of_the_shifts": "The blank only adds HfO₂ to HfO₂, which should shift nothing, yet its vacuum step lies 0.26 ± 0.05 V from that of the stack with no layer, for an unknown cause. So the zero of these shifts is unsure by about that much, and those from the blank were mostly more negative than the measured ones. This layer's mean shift is negative from the blank and positive from the stack with no layer, so the calculation doesn't show which way it moves a threshold.", "threshold_shift_of_all_cells_V": {"mean": -0.132, "standard_error": 0.067, "cells": 126, "mean_from_the_stack_with_no_layer": 0.133}, "r2SCAN": {"vacuum_step_hafnia_less_silica_eV": -1.923, "slab_gap_eV": 3.236, "highest_filled_state_shares": {"O": 0.96, "Si": 0.04, "Hf": 0.0, "Nb": 0.0, "Zr": 0.0}, "lowest_empty_state_shares": {"O": 0.31, "Si": 0.01, "Hf": 0.02, "Nb": 0.66, "Zr": 0.01}, "threshold_shift_V": -0.005, "largest_force_left_eV_per_angstrom": 0.118, "dopants": {"Nb": {"effective_coordination_number": 4.77, "oxygen_bond_angstrom": 1.918, "share_of_its_oxygens_on_Si": 0.47, "share_of_its_oxygens_on_Hf": 0.47}, "Zr": {"effective_coordination_number": 5.35, "oxygen_bond_angstrom": 2.067, "share_of_its_oxygens_on_Si": 0.36, "share_of_its_oxygens_on_Hf": 0.64}}, "Si_O_Si_bridges": 38, "oxygens_on_one_Si": 20, "O_O_bonds": 0}, "structure_from_the_learned_potentials": {"cell_angstrom": [10.5, 10.5, 29.0], "elements": "O O O O Si O O Si Si Si O O Si O O O O Si Si O O O O O Si Si O Si O O O O O Si Si Si O Si Si Si Si O O O O O O Si O O O O O O O O O O Si Si Si O O Si O O Si O O O Si O O O O O Hf O O Hf O O O O Hf O O O O O O O Hf O Hf O Hf O O Hf O O Hf Hf Hf Hf O Hf Hf O O Hf O O Hf O O O O O O Hf Hf O Hf O O O O O Hf Hf Hf O O Hf O Hf O O Hf O O O O Nb Nb O Nb Zr O Zr O Zr O O O O O O O O O O O O O Zr O Nb", "tags": "10110100000110001001000101100101011111111000110110010101111011101001000121111222212212211111221112221112111221121212212121112112121222221221122211111111111111111111111111", "positions_angstrom": [[3.054, 7.797, 8.503], [8.428, 9.501, 7.203], [1.213, 2.834, 9.368], [0.198, 6.852, 11.89], [6.46, 1.243, 5.726], [8.94, 8.989, 11.86], [7.334, 5.438, 5.443], [0.918, 10.482, 6.24], [5.293, 10.36, 7.971], [8.407, 6.592, 5.902], [3.147, 2.494, 5.809], [5.105, 5.718, 18.502], [7.953, 9.46, 10.685], [2.041, 4.934, 5.779], [6.105, 4.55, 7.693], [6.341, 0.931, 7.319], [5.176, 10.447, 9.586], [0.314, 2.493, 8.053], [7.405, 8.448, 7.898], [8.26, 0.392, 10.054], [0.814, 1.424, 6.963], [8.409, 8.034, 5.071], [5.873, 8.886, 7.51], [2.59, 6.771, 10.871], [0.693, 5.272, 6.647], [5.066, 9.552, 10.939], [9.528, 5.733, 13.829], [3.574, 0.929, 5.854], [9.287, 2.164, 8.446], [4.891, 3.037, 9.876], [3.861, 0.274, 7.33], [1.656, 8.974, 12.159], [2.281, 0.068, 5.342], [7.563, 4.119, 11.653], [0.2, 9.255, 15.859], [9.949, 5.499, 12.258], [8.949, 4.134, 16.011], [1.428, 7.91, 8.244], [8.908, 1.861, 10.033], [6.516, 1.256, 13.95], [1.295, 7.721, 11.158], [7.872, 6.982, 7.394], [10.147, 10.115, 5.292], [5.003, 0.852, 5.056], [4.054, 10.132, 12.07], [7.644, 8.439, 9.492], [0.218, 3.897, 7.312], [3.057, 4.56, 14.864], [2.426, 2.582, 11.639], [9.927, 5.966, 5.876], [1.153, 6.205, 7.875], [4.775, 8.043, 10.492], [7.592, 0.254, 5.066], [9.347, 9.27, 15.029], [3.555, 4.084, 7.82], [7.846, 2.965, 10.55], [3.756, 4.312, 13.477], [4.003, 4.405, 16.198], [0.983, 2.892, 11.006], [6.264, 4.364, 6.061], [3.778, 6.984, 9.767], [8.149, 3.578, 13.136], [0.743, 8.202, 9.697], [4.898, 4.13, 8.733], [10.19, 1.858, 11.059], [6.743, 2.852, 5.611], [3.355, 4.049, 6.194], [0.395, 4.241, 11.784], [0.94, 9.397, 7.444], [4.732, 4.597, 5.506], [8.635, 9.6, 5.593], [4.584, 5.633, 9.48], [4.549, 9.441, 22.128], [8.037, 0.944, 13.372], [8.815, 9.514, 18.344], [5.774, 4.023, 20.415], [8.033, 9.387, 13.577], [7.318, 0.694, 23.888], [2.02, 9.439, 21.922], [0.778, 2.441, 23.51], [7.317, 7.697, 23.9], [8.154, 2.28, 18.264], [7.317, 4.19, 23.894], [4.874, 4.195, 23.937], [1.872, 2.386, 19.768], [4.874, 7.689, 23.939], [4.553, 2.443, 22.123], [6.15, 8.89, 17.895], [5.923, 7.664, 20.083], [8.67, 6.824, 16.954], [2.63, 4.238, 20.05], [4.829, 0.251, 16.421], [6.022, 2.442, 23.517], [9.796, 9.44, 22.131], [9.649, 7.591, 18.496], [2.618, 6.683, 17.996], [6.865, 2.421, 19.847], [4.876, 0.694, 23.939], [7.269, 5.95, 21.939], [6.021, 9.441, 23.52], [0.015, 5.643, 18.781], [0.558, 8.076, 16.944], [4.356, 0.878, 18.167], [0.772, 5.942, 23.513], [9.303, 4.035, 18.284], [7.179, 9.361, 19.703], [3.371, 9.45, 18.334], [3.434, 7.691, 22.408], [6.017, 5.942, 23.52], [8.386, 4.217, 20.269], [3.831, 8.716, 14.572], [8.682, 7.693, 22.422], [8.548, 5.385, 11.413], [7.267, 9.443, 21.935], [4.525, 7.688, 18.618], [4.551, 5.943, 22.12], [10.13, 4.195, 23.941], [5.9, 0.586, 19.559], [2.071, 7.695, 23.886], [3.225, 0.799, 20.235], [9.798, 5.945, 22.127], [1.805, 6.089, 19.711], [2.515, 7.515, 16.077], [8.387, 0.685, 20.28], [3.437, 4.193, 22.405], [7.097, 7.859, 14.671], [7.374, 4.834, 18.154], [2.024, 2.444, 21.922], [3.216, 7.64, 20.303], [2.071, 4.188, 23.879], [2.054, 9.466, 19.867], [3.439, 0.692, 22.405], [8.685, 4.194, 22.42], [10.131, 0.693, 23.94], [9.8, 2.445, 22.127], [0.776, 9.439, 23.512], [8.435, 7.602, 20.14], [8.688, 0.693, 22.417], [2.071, 0.689, 23.876], [2.557, 1.872, 17.766], [6.731, 5.642, 19.962], [2.021, 5.948, 21.926], [10.128, 7.69, 23.944], [7.273, 2.447, 21.933], [5.418, 1.907, 13.014], [1.294, 1.882, 15.988], [5.597, 4.441, 17.178], [4.495, 7.459, 16.541], [2.766, 9.795, 13.483], [4.396, 3.208, 11.902], [0.007, 2.537, 17.178], [5.61, 8.998, 15.867], [0.001, 2.863, 19.518], [9.65, 0.909, 18.53], [10.298, 1.899, 14.658], [0.73, 7.958, 19.754], [5.445, 2.715, 18.05], [2.305, 5.991, 14.966], [6.036, 4.451, 11.852], [1.926, 3.441, 15.253], [6.486, 5.065, 15.647], [1.425, 8.871, 14.864], [6.568, 9.56, 11.619], [2.303, 0.778, 14.517], [0.387, 0.125, 16.709], [6.98, 2.121, 15.284], [0.746, 0.438, 19.633], [8.129, 6.134, 15.24], [6.192, 10.196, 14.278], [8.697, 2.817, 14.714]]}, "structure_after_r2SCAN": {"cell_angstrom": [10.5, 10.5, 29.0], "elements": "O O O O Si O O Si Si Si O O Si O O O O Si Si O O O O O Si Si O Si O O O O O Si Si Si O Si Si Si Si O O O O O O Si O O O O O O O O O O Si Si Si O O Si O O Si O O O Si O O O O O Hf O O Hf O O O O Hf O O O O O O O Hf O Hf O Hf O O Hf O O Hf Hf Hf Hf O Hf Hf O O Hf O O Hf O O O O O O Hf Hf O Hf O O O O O Hf Hf Hf O O Hf O Hf O O Hf O O O O Nb Nb O Nb Zr O Zr O Zr O O O O O O O O O O O O O Zr O Nb", "tags": "10110100000110001001000101100101011111111000110110010101111011101001000121111222212212211111221112221112111221121212212121112112121222221221122211111111111111111111111111", "positions_angstrom": [[3.059, 7.774, 8.458], [8.428, 9.501, 7.203], [1.252, 2.778, 9.338], [0.156, 6.614, 11.685], [6.46, 1.243, 5.726], [8.973, 8.754, 11.784], [7.334, 5.438, 5.443], [0.918, 10.482, 6.24], [5.293, 10.36, 7.971], [8.407, 6.592, 5.902], [3.147, 2.494, 5.809], [5.089, 5.023, 18.208], [8.008, 9.322, 10.641], [2.041, 4.934, 5.779], [6.105, 4.55, 7.693], [6.341, 0.931, 7.319], [5.179, 10.428, 9.591], [0.314, 2.493, 8.053], [7.405, 8.448, 7.898], [8.383, 0.202, 9.957], [0.814, 1.424, 6.963], [8.409, 8.034, 5.071], [5.873, 8.886, 7.51], [2.594, 6.726, 10.804], [0.693, 5.272, 6.647], [5.111, 9.44, 10.877], [9.62, 5.5, 13.722], [3.574, 0.929, 5.854], [9.287, 2.164, 8.446], [4.922, 2.966, 9.807], [3.861, 0.274, 7.33], [1.537, 8.804, 12.083], [2.281, 0.068, 5.342], [7.587, 3.832, 11.664], [0.182, 8.737, 15.706], [10.008, 5.245, 12.161], [8.975, 3.637, 15.814], [1.432, 7.901, 8.197], [8.943, 1.703, 9.989], [6.449, 0.847, 13.901], [1.23, 7.575, 11.052], [7.872, 6.982, 7.394], [10.147, 10.115, 5.292], [5.003, 0.852, 5.056], [4.049, 9.869, 12.021], [7.626, 8.313, 9.476], [0.218, 3.897, 7.312], [2.968, 4.073, 14.711], [2.478, 2.255, 11.547], [9.927, 5.966, 5.876], [1.153, 6.205, 7.875], [4.843, 7.953, 10.381], [7.592, 0.254, 5.066], [9.298, 8.83, 14.938], [3.555, 4.084, 7.82], [7.786, 2.656, 10.58], [3.702, 3.961, 13.328], [3.968, 3.786, 15.976], [1.052, 2.692, 10.962], [6.264, 4.364, 6.061], [3.779, 6.94, 9.707], [8.241, 3.28, 13.117], [0.713, 8.158, 9.632], [4.898, 4.13, 8.733], [10.234, 1.697, 10.996], [6.743, 2.852, 5.611], [3.355, 4.049, 6.194], [0.527, 4.031, 11.774], [0.94, 9.397, 7.444], [4.732, 4.597, 5.506], [8.635, 9.6, 5.593], [4.587, 5.58, 9.502], [4.524, 8.705, 21.853], [7.998, 0.589, 13.343], [8.798, 8.836, 18.126], [5.741, 3.318, 20.156], [8.011, 8.975, 13.485], [7.292, -0.041, 23.613], [1.994, 8.704, 21.647], [0.752, 1.706, 23.236], [7.292, 6.962, 23.625], [8.131, 1.59, 18.003], [7.292, 3.454, 23.619], [4.849, 3.46, 23.662], [1.834, 1.68, 19.532], [4.849, 6.954, 23.664], [4.528, 1.708, 21.848], [6.102, 8.244, 17.651], [5.902, 6.959, 19.814], [8.566, 6.241, 16.75], [2.599, 3.522, 19.791], [4.739, -0.396, 16.199], [5.997, 1.706, 23.242], [9.771, 8.705, 21.856], [9.628, 6.925, 18.265], [2.583, 6.016, 17.735], [6.827, 1.72, 19.573], [4.85, -0.042, 23.664], [7.243, 5.214, 21.664], [5.996, 8.705, 23.245], [-0.009, 4.961, 18.511], [0.516, 7.524, 16.755], [4.317, 0.205, 17.95], [0.747, 5.206, 23.238], [9.269, 3.373, 18.049], [7.152, 8.669, 19.437], [3.29, 8.73, 18.023], [3.409, 6.956, 22.133], [5.992, 5.207, 23.245], [8.349, 3.508, 20.003], [3.82, 8.164, 14.327], [8.656, 6.958, 22.146], [8.598, 5.056, 11.346], [7.242, 8.707, 21.66], [4.507, 6.983, 18.347], [4.526, 5.208, 21.845], [10.104, 3.46, 23.666], [5.865, -0.122, 19.321], [2.046, 6.959, 23.611], [3.203, 0.067, 19.955], [9.772, 5.21, 21.852], [1.785, 5.378, 19.428], [2.487, 7.012, 15.893], [8.348, -0.014, 20.024], [3.412, 3.457, 22.13], [7.087, 7.368, 14.434], [7.336, 4.126, 17.894], [1.999, 1.708, 21.647], [3.207, 6.928, 20.03], [2.046, 3.453, 23.604], [2.014, 8.744, 19.593], [3.414, -0.044, 22.13], [8.66, 3.458, 22.145], [10.105, -0.042, 23.665], [9.775, 1.71, 21.852], [0.751, 8.704, 23.237], [8.406, 6.889, 19.887], [8.662, -0.043, 22.142], [2.045, -0.046, 23.601], [2.52, 1.257, 17.546], [6.686, 4.94, 19.694], [1.996, 5.212, 21.651], [10.103, 6.954, 23.669], [7.248, 1.712, 21.658], [5.41, 1.53, 12.922], [1.299, 1.362, 15.808], [5.605, 3.737, 16.887], [4.466, 6.82, 16.271], [2.778, 9.383, 13.377], [4.446, 2.902, 11.811], [-0.048, 1.977, 16.949], [5.573, 8.378, 15.629], [-0.036, 2.141, 19.281], [9.639, 0.253, 18.315], [10.308, 1.303, 14.463], [0.708, 7.228, 19.542], [5.404, 2.007, 17.813], [2.194, 5.483, 14.829], [6.077, 4.184, 11.928], [1.831, 2.952, 15.054], [6.437, 4.511, 15.405], [1.415, 8.418, 14.712], [6.614, 9.456, 11.554], [2.384, 0.337, 14.455], [0.401, -0.414, 16.572], [6.906, 1.743, 15.208], [0.718, -0.271, 19.428], [8.088, 5.585, 15.015], [6.191, 9.766, 14.19], [8.726, 2.261, 14.573]]}, "run_times": ["melt and quench of 2 cells with the learned potential PET-MAD, 64 runs (170 atoms): 2,002 to 7,638 s each on 4 vCPUs (AMD EPYC, Intel Xeon).", "r²SCAN relaxation, 128 runs (170 atoms): 120 to 1,322 s each on 16 vCPUs (AMD EPYC, Intel Xeon).", "HSE06 single point, 4 runs (170 atoms): 693 to 792 s each on 16 vCPUs (AMD EPYC)."]}